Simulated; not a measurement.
{"material": "A free film of tetragonal (P4₂/nmc) Hf0.5Zr0.5O2 with (112) faces, 8 layers of cations thick, at its crystal's own lattice, with 1 × (HF taken up) on each face of the cell", "series": ["A free film of tetragonal (P4₂/nmc) Hf0.5Zr0.5O2 with (112) faces, 8 layers of cations thick, at its crystal's own lattice, with both faces ended alike. What changes is the ending.", "A free film of a compound in the phase tetragonal (P4₂/nmc) with (112) faces, 8 layers of cations thick, at its crystal's own lattice, with 1 × (HF taken up) on each face of the cell. What changes is the compound.", "A free film of Hf0.5Zr0.5O2 with faces that come from the fluorite cube's {110}, 8 layers of cations thick, at its crystal's own lattice, with 1 × (HF taken up) on each face of the cell. What changes is the phase and its face.", "A free film of tetragonal (P4₂/nmc) Hf0.5Zr0.5O2 with (112) faces, 8 layers of cations thick, at its crystal's own lattice, with n × (HF taken up) on each face of the cell. What changes is the number n."], "method": "Plane-wave PAW DFT in VASP 6.6.1, with static nuclei and a 600 eV cutoff, on a neutral periodic film of Hf8Zr8O32H2F2 with 14 Å of vacuum and a dipole correction. It was cut from the crystal's r²SCAN+rVV10 structure (indexed on a cell of 3.580, 3.580 and 5.181 Å at 90.0°, 90.0° and 90.0°), with a face of 5.062 × 7.243 Å at 90.0°. Hf and Zr fill alternate planes, which cross the film. Energies are on a 2×1 k-mesh that is shifted off Γ. Levels are on a 2×2 one with Γ, which can miss a band's edge, and so are HSE06's energies, as differences from r²SCAN+rVV10's. One-shot HSE06 is HSE06's energy and levels on r²SCAN+rVV10's orbitals, without self-consistency. There is no vibrational energy, substrate or electrode. The learned potential PET-MAD, with an electrostatic term of ours, relaxed 423 arrangements of a face on 1 cut of the crystal, with the inside held, and then 48 whole films. It also relaxed 14 starts made from the forms that like films take at another thickness or strain, in a smaller cell or in a like compound, or from its own with Hf and Zr exchanged. With steps from PET-MAD, r²SCAN+rVV10 relaxed 6 structures, and this is the lowest that keeps the phase. The others ended +0.01, +0.07, -0.33, -0.33 and -0.70 eV from it. No larger cell was searched, and no other phase unless this film or a like one fell into it. Every atom was free, with no symmetry. The other functionals' values are single points on that structure and on its crystal's. By our own marks, a film keeps its phase if at most a twentieth of its middle layers' bonds break, as few are new, and as vectors they lie within 0.3 Å of the crystal's on average, and keep 40% of the differences between their lengths. A bond that moves by over 1.2 Å counts as broken.", "known_errors": ["We have no measured energy for this sort of ending.", "The crystals' ionisation energies in HSE06, one-shot or self-consistent, against 9 from photoemission on oxides and GaN: 7% off on average (our mark is 10%), and 3 are too large in size; the changes between them are 71% off (mark 50%), and 24 of 27 go the right way. This missed our marks.", "A search with twice the effort, from another seed, found a lower form, by over 0.02 J/m², in 3 of 34 films with an ending or moved ions that keep their phase. The largest gain was 0.09 J/m², or 8% of their mean surface energy.", "The records give the forms so found, but a film with no such start may have missed as much.", "With hydrogen on the faces, the levels depend on which of several nearly tied arrangements is lowest. In 33 of our first 94 watered films with several forms, those within 0.1 eV of each other differed by over 0.5 eV in the vacuum's step, and by up to 1.9 eV, or 30% of an ionisation energy.", "In PBEsol, Quantum ESPRESSO's energies for each area differ from VASP's by 1.1% on average, in 82 of our bare films.", "On average over the 306 of our bare Hf0.5Zr0.5O2 films that had both, one-shot HSE06 differs from self-consistent HSE06 by 0.2% in the energy for each area, +0.05 eV (+0.6%) in the ionisation energy and +0.13 eV (+2.4%) in the gap."], "doubts": ["Some of these results are doubtful; see the notes after them."], "thickness_at_the_crystal's_density_nm": 1.45, "r²SCAN+rVV10_phase": "Of the 96 bonds that its middle has as cut, it has broken 2, and it has made 0 new. As vectors they lie 0.20 Å from the crystal's, and have 95% of the differences between their lengths. The coordination there is 6.7. So it keeps its phase. It is only metastable, as another film that was found lies 0.70 eV a cell (44 meV per cation) lower in r²SCAN+rVV10, at the same lattice. Of the 96 bonds that that one's middle has as cut, it has broken 12, and it has made 0 new. As vectors they lie 0.51 Å from the crystal's, and have 119% of the differences between their lengths. The coordination there is 6.8. So it has left its phase, as it was cut. Of the compound's crystals that we calculated, each turned and strained to fit, the nearest to its middle is polar orthorhombic (Pca2₁), with the atoms a root-mean-square 0.08 Å off, and the next is tetragonal (P4₂/nmc), at 0.39 Å.", "energies": {"about": "The film's energy over that of its crystal and the gases, for the area of its two faces, so it's their mean. The cell takes up 2 HF, as free molecules at 0 K.", "surface_energy_J_per_m2": {"r²SCAN+rVV10": 0.677, "r²SCAN": 0.445, "PBEsol": 0.415, "LDA": 0.566, "one-shot HSE06": 0.343, "HSE06": 0.342, "spread_as_percent_of_the_main_value": 49}, "the_compound's_usual_phase": "monoclinic (P2₁/c)", "the_film's_energy_over_that_phase's_crystal_and_the_gases_meV_per_cation": {"r²SCAN+rVV10": 288.5, "r²SCAN": 241.3, "PBEsol": 225.4, "LDA": 246.6, "one-shot HSE06": 224.2, "HSE06": 222.6}, "its_own_crystal's_part_of_that_meV_per_cation": {"r²SCAN+rVV10": 94.9, "r²SCAN": 114.1, "PBEsol": 106.6, "LDA": 84.7, "one-shot HSE06": 125.9, "HSE06": 124.8}, "coverage": "2.73 × (HF taken up) per nm²", "energy_of_the_change_from_the_bare_film_eV": {"for": "each (HF taken up)", "r²SCAN+rVV10": -2.512, "r²SCAN": -2.472, "PBEsol": -2.293, "LDA": -2.447, "one-shot HSE06": -2.397, "HSE06": -2.407, "methods_agree_on_the_sign": "yes"}}, "r²SCAN+rVV10_stress": {"about": "The film's stress beyond its crystal's, as the mean of its two faces. It's positive where a face would shrink, and x is along the cell's first axis.", "surface_stress_N_per_m": {"xx": -1.83, "yy": 2.68, "xy": -0.68}}, "levels_eV": {"the_top's_vacuum_over_the_bottom's": {"r²SCAN+rVV10": 0.1, "r²SCAN": 0.1, "PBEsol": 0.1, "LDA": 0.1, "HSE06": 0.11}, "about_the_edges": "Against the vacuum beside each face. The film's own edges are its last filled and first empty levels, wherever in the film they lie. The crystal's edges are those of the bulk, placed by the mean potential at the middle layers' cations, so they leave out surface states and confinement.", "the_film's_own_edges": {"r²SCAN+rVV10": {"top": {"ionisation_energy": 8.32, "electron_affinity": 3.85}, "bottom": {"ionisation_energy": 8.22, "electron_affinity": 3.75}, "gap": 4.47}, "one-shot HSE06": {"top": {"ionisation_energy": 9.08, "electron_affinity": 3.34}, "bottom": {"ionisation_energy": 8.98, "electron_affinity": 3.24}, "gap": 5.74}, "HSE06": {"top": {"ionisation_energy": 9.14, "electron_affinity": 3.52}, "bottom": {"ionisation_energy": 9.02, "electron_affinity": 3.4}, "gap": 5.62}}, "the_crystal's_edges": {"r²SCAN+rVV10": {"top": {"ionisation_energy": 8.73, "electron_affinity": 3.91}, "bottom": {"ionisation_energy": 8.63, "electron_affinity": 3.81}, "gap": 4.82}, "one-shot HSE06": {"top": {"ionisation_energy": 9.44, "electron_affinity": 3.4}, "bottom": {"ionisation_energy": 9.33, "electron_affinity": 3.3}, "gap": 6.04}, "HSE06": {"top": {"ionisation_energy": 9.53, "electron_affinity": 3.59}, "bottom": {"ionisation_energy": 9.42, "electron_affinity": 3.48}, "gap": 5.94}}}, "r²SCAN+rVV10_structure": {"about": "Coordinations are Hoppe's effective ones, with their weighted bond lengths. An anion's charge is Bader's, with its hydrogens'. A face's anions are those down to 1.2 Å under its outer layer of cations.", "space_group_within_0.05_A": "P1", "its_cut_leaves_two_like_faces": true, "the_crystal": {"coordination": 6.7, "bond_A": 2.15, "bader_charge_e": 2.68, "anions": ["8 O on 4 cations at 2.22 Å, -1.34 e"]}, "layers_of_cations_from_the_top": {"coordination": [5.6, 6.0, 6.9, 6.4, 6.5, 7.0, 6.1, 5.6], "bond_A": [2.072, 2.108, 2.165, 2.136, 2.14, 2.168, 2.108, 2.074], "bader_charge_e": [2.66, 2.65, 2.69, 2.67, 2.68, 2.69, 2.65, 2.66]}, "spacings_between_them_A": [1.657, 1.891, 1.812, 1.807, 1.811, 1.871, 1.662], "their_changes_from_the_crystal's_percent": [-8.4, 4.5, 0.1, -0.2, 0.0, 3.3, -8.2], "each_face's_anions_and_any_foreign_ones_inside": {"top": ["1 F on 1 cation at 1.94 Å, -0.72 e", "3 O on 3 cations at 2.09 Å, -1.30 e", "1 OH on 1 cation at 1.92 Å, -0.61 e"], "bottom": ["1 F on 1 cation at 1.93 Å, -0.71 e", "3 O on 3 cations at 2.10 Å, -1.30 e", "1 OH on 1 cation at 1.93 Å, -0.60 e"]}, "cell_A": [[5.062, 0.0, 0.0], [0.0, 7.243, 0.0], [0.0, 0.0, 30.5]], "fractional_positions": {"H": "0.1277 0.6380 0.7700; 0.3505 0.2564 0.2300", "F": "0.0744 0.3782 0.7637; 0.4200 0.5077 0.2361", "O": "0.1282 0.7519 0.7537; 0.7103 0.0848 0.7127; 0.1905 0.0752 0.7007; 0.7621 0.5767 0.6979; 0.2419 0.3756 0.6595; 0.2121 0.7863 0.6503; 0.7074 0.8615 0.6443; 0.7368 0.2967 0.6411; 0.2788 0.1016 0.5966; 0.7884 0.5866 0.5942; 0.2805 0.5462 0.5830; 0.8068 0.0627 0.5751; 0.2664 0.8418 0.5355; 0.7502 0.3512 0.5341; 0.2467 0.2935 0.5240; 0.7617 0.7899 0.5238; 0.2453 0.5913 0.4744; 0.7365 0.0893 0.4740; 0.7423 0.5363 0.4641; 0.2331 0.0387 0.4624; 0.7006 0.8238 0.4212; 0.2175 0.3345 0.4148; 0.7124 0.2937 0.4046; 0.2225 0.7844 0.4022; 0.7678 0.5816 0.3568; 0.7877 0.0285 0.3531; 0.2825 0.0967 0.3488; 0.2630 0.5022 0.3392; 0.7426 0.3109 0.2997; 0.3089 0.8058 0.2983; 0.7868 0.7965 0.2856; 0.3567 0.1397 0.2453", "Zr": "0.9527 0.3119 0.7056; 0.5188 0.5810 0.6444; 0.0094 0.8253 0.5886; 0.5083 0.0705 0.5305; 0.9920 0.3108 0.4710; 0.4925 0.5593 0.4102; 0.0280 0.8010 0.3431; 0.5475 0.0368 0.2943", "Hf": "0.9492 0.8486 0.7030; 0.4691 0.0873 0.6556; 0.0035 0.3240 0.5873; 0.5003 0.5738 0.5266; 0.9870 0.8136 0.4676; 0.4881 0.0572 0.4096; 0.9792 0.3025 0.3542; 0.5481 0.5696 0.2939"}}, "notes_on_the_results": {"doubts": ["Any faces with which it leaves its phase are passed over, so its faces needn't be those that it has at other thicknesses.", "No barrier towards the lower film was calculated, so this one may only rest on a shoulder on the way there.", "The bare film leaves this phase, so the energy of the change from it includes that, and is only rough. "]}, "run_times": ["a crystal's r²SCAN+rVV10 relaxation in VASP, with steps from PET-MAD, 5 runs (12 to 24 atoms): 246 to 776 s each on 16 vCPUs (AMD EPYC, Intel Xeon).", "a search of the faces with the learned potential PET-MAD, 5 runs (48 to 52 atoms): 239 to 337 s each on 16 vCPUs (AMD EPYC, Intel Xeon).", "a film's r²SCAN+rVV10 relaxation in VASP, with steps from PET-MAD, 21 runs (48 to 52 atoms): 244 to 2,304 s each on 16 vCPUs (AMD EPYC, Intel Xeon).", "relaxations with the learned potential PET-MAD, 6 runs (48 to 52 atoms): 37 to 135 s each on 8 vCPUs (AMD EPYC, Intel Xeon).", "a film's single points in VASP, in r²SCAN+rVV10, r²SCAN, PBEsol and the LDA, with Bader's charges by critic2, 2 runs (48 to 52 atoms): 567 to 753 s each on 16 vCPUs (AMD EPYC).", "a film's one-shot HSE06 single point in VASP, after one in r²SCAN+rVV10, 2 runs (48 to 52 atoms): 950 to 1,304 s each on 16 vCPUs (Intel Xeon).", "a film's HSE06 single point in VASP, after one in r²SCAN+rVV10, 2 runs (48 to 52 atoms): 4,397 to 5,503 s each on 32 vCPUs (AMD EPYC).", "a crystal's single points in VASP, in r²SCAN+rVV10, r²SCAN, PBEsol and the LDA, with Bader's charges by critic2 (12 atoms): 160 s on 8 vCPUs (Intel Xeon).", "a crystal's one-shot HSE06 single point in VASP, after one in r²SCAN+rVV10, 3 runs (12 atoms): 203 to 254 s each on 8 vCPUs (AMD EPYC).", "a crystal's HSE06 single point in VASP, after one in r²SCAN+rVV10, 3 runs (12 atoms): 899 to 1,123 s each on 32 vCPUs (AMD EPYC).", "a crystal's single points in VASP, in r²SCAN+rVV10, r²SCAN, PBEsol and the LDA, with Bader's charges by critic2, 2 runs (12 atoms): 192 to 322 s each on 16 vCPUs (AMD EPYC).", "a molecule's r²SCAN+rVV10 relaxation in VASP, and its single points in the other functionals (2 atoms): 496 s on 16 vCPUs (AMD EPYC)."]}